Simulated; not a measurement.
{"material": "amorphous SiO₂/largely crystalline HfO₂ with an oxide layer of 75% Sc and 25% Gd", "family": "dipole layers between amorphous silica and largely crystalline hafnia", "design": {"dopant": "Sc", "codopant": "Gd", "share": 25}, "added_cations_1e14_per_cm2": {"Gd": 1.81, "Sc": 5.44}, "method": "Learned potentials made this structure. NEP89 quenched the two films, and PET-MAD relaxed them, and then, with every mass set to 25 u, melted the middle of the stack at 5000 K, held it at 3200 K for 4.5 ps, cooled it to 1400 K in 9 ps and then to 100 K, and relaxed it. r²SCAN in VASP at 420 eV (PAW, Γ point, dipole correction) then relaxed it for up to 12 steps, towards 0.12 eV/Å. Atoms tagged 0 stayed where the potentials put them, and those tagged 2 moved as one body. A threshold shift is the vacuum step of a blank, which is the same stack with a layer of HfO₂, less this stack's. The learned potential is poor for open 4f shells, so it melted Y in place of Gd, and only the DFT relaxation tells the two apart. There Gd is trivalent, with its 4f electrons held in the core, so their levels are left out of the gap. Our DFT code has no PAW file of Eu, Gd or Yb with 4f in the core, so VASP calculated these cells. The undoped ones are our DFT code's.", "check_against_measurements": "This method missed its check: for six elements, differences between mean shifts were 0.32 V off, where 0.25 was allowed and predicting no change gives 0.44. That supports a large change's direction, and not its size. The other quantities are unchecked. Measured with Gd alone, in other stacks: about −0.35 V from a cap of unknown dose, though +0.11 V without the gate's silicon overlayer (Caraveo-Frescas et al., Applied Physics Letters, 2012). Measured with Sc alone, in other stacks: −0.05 V for a whole film of its oxide, with fixed charge taken out (Adachi et al., ECS Transactions 11(4), 157, 2007).", "limits": "There is no silicon channel, gate metal or fixed charge, and the layer was put at the interface by hand. The potentials have no explicit long-range electrostatics. PET-MAD's energies favour large dipoles more than r²SCAN's do, so it probably exaggerates differences between layers. The slab's free faces can set its gap. The melt's height is fixed by an assumed volume for each oxide, which the added thickness mostly repeats.", "note": "This is one small glass. Its step scatters from glass to glass by 0.6 to 1.2 V, depending on the layer, so only the mean of many is a prediction. A state's shares are of its weight inside VASP's PAW spheres, and another division would give other shares.", "zero_of_the_shifts": "The blank only adds HfO₂ to HfO₂, which should shift nothing, yet its vacuum step lies 0.26 ± 0.05 V from that of the stack with no layer, for an unknown cause. So the zero of these shifts is unsure by about that much, and those from the blank were mostly more negative than the measured ones.", "threshold_shift_of_all_cells_V": {"mean": -0.302, "standard_error": 0.073, "cells": 128, "mean_from_the_stack_with_no_layer": -0.037}, "r2SCAN": {"vacuum_step_hafnia_less_silica_eV": -0.516, "slab_gap_eV": 3.47, "highest_filled_state_shares": {"O": 0.93, "Si": 0.0, "Hf": 0.05, "Sc": 0.01, "Gd": 0.0}, "lowest_empty_state_shares": {"O": 0.6, "Si": 0.32, "Hf": 0.0, "Sc": 0.02, "Gd": 0.07}, "threshold_shift_V": -0.713, "largest_force_left_eV_per_angstrom": 0.53, "dopants": {"Gd": {"effective_coordination_number": 5.26, "oxygen_bond_angstrom": 2.275, "share_of_its_oxygens_on_Si": 0.8, "share_of_its_oxygens_on_Hf": 0.3}, "Sc": {"effective_coordination_number": 5.07, "oxygen_bond_angstrom": 2.111, "share_of_its_oxygens_on_Si": 0.35, "share_of_its_oxygens_on_Hf": 0.69}}, "Si_O_Si_bridges": 41, "oxygens_on_one_Si": 14, "O_O_bonds": 0}, "structure_from_the_learned_potentials": {"cell_angstrom": [10.5, 10.5, 29.0], "elements": "O Si O O Si Si O O O O O Si O Si O Si O O Si O O O O Si Si O Si O Si O Si O O O Si Si O O Si O O O Si O Si O Si Si Si O O O Si Si O O O Si O O O O O O O Si O O O O O O O O O Hf Hf O O O O O O O O Hf O O O O O O O Hf O O O O O O Hf Hf O O O O Hf O Hf Hf O O O Hf Hf O O O O Hf O O O Hf O Hf O O O Hf Hf Hf O Hf O Hf O Hf Hf Hf Hf O O Hf O O Sc Sc Sc O Gd O Sc O O O Sc O O Sc O Gd O O", "tags": "10000011001001100010110110111100101010111001000100110000111000100000101021221112222212211222121221111221111112211112122111212222222222111122111111111111111111111111", "positions_angstrom": [[8.379, 9.434, 9.702], [5.124, 1.172, 6.302], [5.323, 3.706, 8.64], [8.865, 1.651, 6.005], [7.66, 2.62, 6.524], [10.136, 1.412, 6.975], [7.566, 1.514, 12.513], [3.578, 0.673, 10.392], [8.237, 4.099, 6.271], [4.528, 6.225, 8.646], [1.721, 8.412, 13.085], [8.641, 9.618, 8.132], [7.549, 8.554, 5.28], [3.406, 1.303, 11.883], [2.874, 2.82, 11.931], [0.167, 6.698, 8.666], [8.772, 8.165, 7.43], [3.753, 8.69, 9.107], [2.892, 9.993, 9.506], [9.89, 0.076, 7.853], [9.618, 1.779, 10.589], [4.864, 1.178, 12.564], [0.75, 8.021, 7.869], [1.38, 9.668, 12.093], [2.106, 8.458, 14.725], [2.434, 0.303, 8.165], [7.268, 8.731, 10.696], [10.28, 9.775, 12.319], [2.255, 4.088, 11.121], [3.355, 4.476, 10.048], [5.025, 7.752, 8.69], [9.002, 6.321, 5.461], [6.149, 1.843, 10.355], [10.246, 2.674, 8.003], [7.526, 2.12, 15.241], [6.013, 2.256, 8.836], [0.812, 8.617, 15.782], [3.163, 4.462, 7.242], [10.386, 2.656, 9.594], [1.781, 5.183, 12.145], [6.404, 9.911, 11.394], [3.552, 1.296, 5.921], [1.809, 5.321, 6.94], [2.152, 0.511, 12.589], [9.44, 5.14, 6.489], [1.423, 5.681, 8.493], [2.34, 0.419, 6.556], [10.281, 3.142, 15.675], [8.935, 7.883, 5.821], [7.305, 10.165, 7.407], [1.726, 9.436, 10.518], [8.648, 3.251, 15.702], [4.047, 4.688, 8.634], [1.264, 8.144, 6.32], [5.156, 1.198, 7.94], [0.493, 4.634, 6.22], [6.215, 7.889, 9.777], [6.291, 0.992, 11.738], [8.618, 0.919, 14.83], [9.471, 5.82, 7.967], [0.996, 1.225, 6.15], [10.416, 8.448, 5.417], [0.253, 3.096, 14.113], [2.024, 6.709, 6.074], [6.22, 2.295, 5.812], [6.49, 9.203, 6.359], [7.465, 2.416, 8.128], [5.609, 8.139, 7.214], [10.35, 6.996, 10.221], [2.268, 9.375, 6.033], [1.0, 3.57, 10.174], [5.518, 10.246, 5.624], [4.375, 4.972, 23.67], [2.377, 3.257, 18.061], [6.86, 10.221, 21.903], [8.335, 3.221, 23.289], [9.264, 6.775, 19.446], [6.321, 2.947, 14.515], [0.229, 4.787, 19.706], [1.61, 3.218, 21.904], [4.377, 8.47, 23.667], [6.857, 3.222, 21.907], [9.582, 3.23, 21.702], [4.378, 1.471, 23.667], [3.088, 9.861, 17.707], [5.745, 4.972, 22.197], [4.335, 10.223, 21.71], [5.244, 3.099, 18.046], [8.445, 0.274, 17.822], [1.61, 6.718, 21.906], [1.935, 1.466, 23.717], [9.63, 1.473, 23.656], [5.541, 6.781, 18.126], [0.496, 4.968, 22.189], [2.94, 5.039, 19.736], [7.189, 8.472, 23.718], [1.934, 4.966, 23.719], [8.129, 1.404, 20.028], [5.435, 8.436, 20.152], [5.441, 1.449, 20.063], [2.075, 1.286, 17.616], [0.499, 8.467, 22.186], [4.331, 6.723, 21.711], [5.444, 4.923, 20.033], [6.501, 1.44, 16.357], [8.198, 6.465, 17.644], [6.788, 1.468, 18.454], [0.438, 4.529, 16.355], [4.449, 6.48, 16.278], [0.5, 1.467, 22.186], [7.19, 1.47, 23.717], [5.842, 5.021, 16.378], [0.274, 8.489, 19.985], [9.493, 10.351, 19.56], [3.965, 3.194, 19.604], [1.935, 8.469, 23.717], [0.509, 10.2, 18.013], [6.859, 6.721, 21.907], [1.612, 10.219, 21.901], [1.552, 5.06, 18.217], [3.496, 4.569, 15.44], [0.345, 1.818, 16.486], [9.628, 4.974, 23.663], [9.196, 3.199, 19.714], [9.63, 8.47, 23.658], [8.336, 6.719, 23.29], [4.33, 3.226, 21.712], [9.582, 6.722, 21.702], [7.188, 4.971, 23.72], [3.08, 3.217, 23.296], [8.336, 10.22, 23.287], [5.747, 1.47, 22.195], [9.586, 10.222, 21.702], [3.082, 10.217, 23.293], [2.941, 8.398, 19.763], [4.915, 3.233, 15.941], [0.141, 1.61, 19.944], [4.239, 6.722, 19.648], [3.082, 6.717, 23.296], [5.748, 8.472, 22.195], [4.283, 10.075, 19.579], [0.299, 6.847, 17.929], [8.216, 5.091, 19.886], [1.569, 8.47, 18.315], [5.403, 8.242, 16.037], [8.564, 8.613, 16.169], [9.704, 7.031, 15.994], [6.776, 4.972, 18.324], [7.037, 8.299, 17.605], [7.88, 3.199, 18.204], [9.61, 1.383, 12.805], [5.704, 10.139, 18.091], [9.9, 7.481, 12.131], [8.046, 7.843, 11.784], [3.143, 9.641, 14.953], [2.771, 6.993, 14.986], [4.556, 10.144, 16.214], [10.211, 6.553, 14.076], [8.277, 8.534, 19.315], [9.611, 10.32, 16.299], [3.013, 1.295, 19.452], [1.576, 5.132, 14.256], [3.617, 1.575, 16.315], [2.922, 6.667, 17.748]]}, "structure_after_r2SCAN": {"cell_angstrom": [10.5, 10.5, 29.0], "elements": "O Si O O Si Si O O O O O Si O Si O Si O O Si O O O O Si Si O Si O Si O Si O O O Si Si O O Si O O O Si O Si O Si Si Si O O O Si Si O O O Si O O O O O O O Si O O O O O O O O O Hf Hf O O O O O O O O Hf O O O O O O O Hf O O O O O O Hf Hf O O O O Hf O Hf Hf O O O Hf Hf O O O O Hf O O O Hf O Hf O O O Hf Hf Hf O Hf O Hf O Hf Hf Hf Hf O O Hf O O Sc Sc Sc O Gd O Sc O O O Sc O O Sc O Gd O O", "tags": "10000011001001100010110110111100101010111001000100110000111000100000101021221112222212211222121221111221111112211112122111212222222222111122111111111111111111111111", "positions_angstrom": [[8.385, 9.427, 9.697], [5.124, 1.172, 6.302], [5.323, 3.706, 8.64], [8.865, 1.651, 6.005], [7.66, 2.62, 6.524], [10.136, 1.412, 6.975], [7.287, 1.606, 12.76], [3.526, 0.644, 10.379], [8.237, 4.099, 6.271], [4.528, 6.225, 8.646], [1.456, 8.264, 12.844], [8.641, 9.618, 8.132], [7.549, 8.554, 5.28], [3.28, 1.227, 11.875], [2.866, 2.775, 11.967], [0.167, 6.698, 8.666], [8.772, 8.165, 7.43], [3.753, 8.69, 9.107], [2.864, 9.971, 9.475], [9.89, 0.076, 7.853], [9.236, 1.942, 10.508], [4.726, 1.01, 12.546], [0.75, 8.021, 7.869], [1.221, 9.599, 11.928], [1.956, 8.281, 14.468], [2.434, 0.303, 8.165], [7.274, 8.733, 10.696], [10.133, 9.763, 12.125], [2.224, 3.977, 11.067], [3.329, 4.383, 10.011], [5.025, 7.752, 8.69], [9.002, 6.321, 5.461], [6.136, 1.889, 10.389], [10.246, 2.674, 8.003], [7.206, 1.878, 14.581], [6.013, 2.256, 8.836], [0.692, 8.405, 15.534], [3.163, 4.462, 7.242], [10.25, 2.637, 9.591], [1.648, 5.122, 11.964], [6.488, 9.974, 11.39], [3.552, 1.296, 5.921], [1.809, 5.321, 6.94], [1.971, 0.447, 12.465], [9.44, 5.14, 6.489], [1.423, 5.681, 8.493], [2.34, 0.419, 6.556], [9.997, 2.939, 15.394], [8.935, 7.883, 5.821], [7.305, 10.165, 7.407], [1.629, 9.417, 10.374], [8.388, 3.003, 15.045], [4.047, 4.688, 8.634], [1.264, 8.144, 6.32], [5.156, 1.198, 7.94], [0.493, 4.634, 6.22], [6.196, 7.934, 9.777], [6.164, 0.996, 11.752], [8.479, 0.619, 14.541], [9.471, 5.82, 7.967], [0.996, 1.225, 6.15], [10.416, 8.448, 5.417], [0.206, 2.879, 13.899], [2.024, 6.709, 6.074], [6.22, 2.295, 5.812], [6.49, 9.203, 6.359], [7.465, 2.416, 8.128], [5.609, 8.139, 7.214], [10.31, 6.992, 10.19], [2.268, 9.375, 6.033], [1.024, 3.26, 10.198], [5.518, 10.246, 5.624], [4.157, 4.751, 23.256], [2.137, 3.046, 17.75], [6.641, 10.0, 21.488], [8.116, 3.0, 22.875], [9.075, 6.52, 19.099], [5.928, 2.899, 14.192], [0.041, 4.61, 19.369], [1.392, 2.997, 21.49], [4.159, 8.249, 23.253], [6.638, 3.001, 21.493], [9.364, 3.009, 21.288], [4.16, 1.25, 23.253], [2.859, 9.687, 17.349], [5.526, 4.751, 21.783], [4.117, 10.002, 21.296], [5.088, 2.874, 17.679], [8.149, -0.068, 17.459], [1.392, 6.497, 21.492], [1.717, 1.245, 23.303], [9.411, 1.252, 23.242], [5.36, 6.589, 17.773], [0.278, 4.747, 21.775], [2.764, 4.836, 19.359], [6.971, 8.251, 23.304], [1.716, 4.745, 23.305], [7.924, 1.206, 19.58], [5.235, 8.242, 19.742], [5.26, 1.241, 19.651], [1.824, 1.084, 17.317], [0.281, 8.246, 21.772], [4.113, 6.502, 21.297], [5.241, 4.705, 19.636], [6.252, 1.18, 15.822], [8.009, 6.215, 17.3], [6.6, 1.258, 17.999], [0.071, 4.333, 16.108], [4.28, 6.325, 15.962], [0.282, 1.246, 21.772], [6.972, 1.249, 23.303], [5.626, 4.85, 16.025], [0.068, 8.264, 19.611], [9.256, 10.103, 19.183], [3.773, 2.979, 19.226], [1.717, 8.248, 23.303], [0.273, 9.983, 17.684], [6.64, 6.5, 21.493], [1.394, 9.998, 21.487], [1.377, 4.864, 17.892], [3.2, 4.416, 15.329], [0.036, 1.641, 16.25], [9.41, 4.752, 23.249], [9.003, 2.961, 19.298], [9.412, 8.249, 23.244], [8.117, 6.498, 22.876], [4.112, 3.005, 21.298], [9.364, 6.501, 21.288], [6.97, 4.75, 23.306], [2.862, 2.996, 22.882], [8.118, 9.998, 22.873], [5.529, 1.249, 21.781], [9.367, 10.001, 21.288], [2.864, 9.996, 22.879], [2.745, 8.206, 19.389], [4.649, 3.062, 15.65], [-0.062, 1.384, 19.539], [4.033, 6.536, 19.259], [2.864, 6.496, 22.882], [5.53, 8.25, 21.781], [4.073, 9.875, 19.189], [0.108, 6.629, 17.598], [8.024, 4.822, 19.498], [1.371, 8.272, 17.951], [5.216, 8.079, 15.712], [8.378, 8.329, 15.82], [9.457, 6.705, 15.765], [6.581, 4.742, 17.94], [6.848, 8.14, 17.251], [7.749, 2.96, 17.719], [9.531, 1.326, 12.674], [5.481, 9.972, 17.699], [9.837, 7.377, 12.104], [7.971, 7.808, 11.785], [2.987, 9.478, 14.569], [2.651, 6.828, 14.653], [4.395, 10.022, 15.843], [10.048, 6.319, 13.858], [8.091, 8.278, 18.971], [9.403, 10.051, 15.967], [2.823, 1.095, 19.098], [1.403, 4.923, 14.076], [3.347, 1.404, 15.993], [2.722, 6.499, 17.413]]}, "run_times": ["melt and quench of 2 cells with the learned potential PET-MAD, 64 runs (164 atoms): 2,049 to 6,253 s each on 4 vCPUs (AMD EPYC, Intel Xeon).", "r²SCAN relaxation in VASP, 128 runs (164 atoms): 1,185 to 4,456 s each on 16 vCPUs (AMD EPYC, Intel Xeon).", "HSE06 single point in VASP, 4 runs (164 atoms): 1,251 to 1,996 s each on 16 vCPUs (AMD EPYC, Intel Xeon)."]}